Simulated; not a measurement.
{"formula": "MgIr2Si", "space_group": "P4/mmm", "property": "Mössbauer parameters", "of": {"nucleus": "193Ir"}, "method": {"name": "r²SCAN", "program": "dft", "known_error": "These runs use's own PAW data, which differ from the ground state's."}, "notes": ["Spin–orbit coupling is left out, which can move the gradients at and beside Ir. In our tests it moved some heavy elements' by next to nothing, and Bi's in Bi₂Se₃ by over half."], "caution": "The crystal's structure or ground state is in some doubt; see the notes after the results.", "structure": {"cell": {"a": 2.903, "c": 6.636}, "sites": [["Mg", "1a", 0, 0, 0], ["Ir", "2h", 0.5, 0.5, 0.2864], ["Si", "1b", 0, 0, 0.5]], "relaxed_in": "r²SCAN", "starting_structure": "a calculated one from the Alexandria database"}, "values": {"sites": {"Ir": {"isomer_shift_mm_per_s": -0.35, "quadrupole_splitting_mm_per_s": 1.31, "Vzz_1e21_V_per_m2": 8.48, "asymmetry": 0, "Vzz_axis": "along c"}}}, "ground_state": {"method": "r²SCAN", "program": "dft", "energy_above_hull_meV_per_atom": 24, "magnetic_order": "none"}, "notes_on_the_results": {"notes": ["The parameters are for atoms at rest. Velocities are for the γ ray of 73 keV. The splitting has the sign of eQVzz, for the ground level's tabulated quadrupole moment Q of +751 mb (Stone, IAEA, INDC(NDS)-0833, 2021).", "By Löwdin's projections in the DFT code, Ir's d orbitals hold 8.30 electrons, and dxy + dx²−y² − (dxz + dyz)/2 − dz² is −0.15, with z along the axis of Vzz. These counts move charge from anions to cations, so they compare only between sites with like neighbours, and to about 0.03 electron. A positive imbalance makes Vzz more positive, but uneven p orbitals, which aren't counted, often outweigh it.", "The isomer shift is against Ir metal, from the density at the nucleus by a straight line that is fitted to the measured shifts of 7 sites. So few sites make the known error itself unsure, and five of them are complex ions, which we calculated in salts of our own choice.", "The remaining notes are on the crystal's structure and ground state.", "Learned potentials relaxed some other structures of this formula and put them higher, and DFT didn't calculate them, so one may still be lower."]}, "run_times": {"this_property": ["r²SCAN single point with electric field gradients (4 atoms, 17,496 k-points): 92 s on 4 vCPUs (Intel Xeon).", "r²SCAN single point with electric field gradients on a coarser k-mesh as a check (4 atoms, 7,056 k-points): 63 s on 4 vCPUs (Intel Xeon).", "r²SCAN single point (4 atoms, 3,584 k-points): 17 s on 4 vCPUs (AMD EPYC).", "Together these used 11 vCPU-minutes."]}}